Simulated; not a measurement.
{"formula": "ZrIr5", "space_group": "Cmmm", "property": "electric field gradients and quadrupole couplings", "method": {"name": "r²SCAN", "program": "dft", "known_error": "These runs use's own PAW data, which differ from the ground state's."}, "notes": ["The gradients are for atoms at rest. Vzz is the tensor's principal value of largest size. A coupling is the size of eQVzz/h, for the isotope's tabulated quadrupole moment Q (Stone, IAEA, INDC(NDS)-0833, 2021). A site's number counts its element's sites in the structure's order.", "Spin–orbit coupling is left out, which can move the gradients at and beside Ir. In our tests it moved some heavy elements' by next to nothing, and Bi's in Bi₂Se₃ by over half."], "caution": "Some of these results are doubtful; see the notes after them.", "structure": {"cell": {"a": 3.913, "b": 11.87, "c": 3.904}, "sites": [["Zr", "2a", 0, 0, 0], ["Ir", "2c", 0.5, 0, 0.5], ["Ir", "4i", 0, 0.3326, 0], ["Ir", "4j", 0, 0.1724, 0.5]], "relaxed_in": "r²SCAN", "starting_structure": "a calculated one from the Alexandria database"}, "values": {"sites": {"Zr": {"Vzz_1e21_V_per_m2": 2.19, "asymmetry": 0.04, "isotope": "91Zr", "quadrupole_coupling_size_MHz": 9.33, "highest_NQR_line_MHz": 2.8}, "Ir1": {"Vzz_1e21_V_per_m2": 6.9, "asymmetry": 0.93, "Vzz_axis": "along a", "isotope": "191Ir", "quadrupole_coupling_size_MHz": 136, "highest_NQR_line_MHz": 77.3}, "Ir2": {"Vzz_1e21_V_per_m2": 0.84, "asymmetry": 0.88, "Vzz_axis": "along b", "isotope": "191Ir", "quadrupole_coupling_size_MHz": 16.5, "highest_NQR_line_MHz": 9.26}, "Ir3": {"Vzz_1e21_V_per_m2": -1.53, "asymmetry": 0.93, "Vzz_axis": "along a", "isotope": "191Ir", "quadrupole_coupling_size_MHz": 30.1, "highest_NQR_line_MHz": 17.1}}}, "ground_state": {"method": "r²SCAN", "program": "dft", "energy_above_hull_meV_per_atom": 63, "magnetic_order": "none"}, "notes_on_the_results": {"notes": ["At Ir2, a coarser mesh of k-points changes the gradient by 7%.", "At Ir3, a coarser mesh of k-points changes the gradient by 6%.", "By Löwdin's projections in the DFT code, Ir1's d orbitals hold 7.92 electrons, and dxy + dx²−y² − (dxz + dyz)/2 − dz² is −0.09, with z along the axis of Vzz; Ir2's d orbitals hold 7.89 electrons, and dxy + dx²−y² − (dxz + dyz)/2 − dz² is −0.03, with z along the axis of Vzz; Ir3's d orbitals hold 7.90 electrons, and dxy + dx²−y² − (dxz + dyz)/2 − dz² is +0.06, with z along the axis of Vzz. These counts move charge from anions to cations, so they compare only between sites with like neighbours, and to about 0.03 electron. A positive imbalance makes Vzz more positive, but uneven p orbitals, which aren't counted, often outweigh it.", "The gradient at Ir1, Ir2 and Ir3 is less sure than the known error says.", "At Zr, a coarser mesh of k-points may change the gradient by up to a quarter, or by 0.04 × 10²¹ V/m² where it is small.", "Where the asymmetry is near 1, Vzz's sign and axis say little."]}, "run_times": {"this_property": ["r²SCAN single point with electric field gradients (6 atoms, 4,200 k-points): 2.6 min on 4 vCPUs (Intel Xeon).", "r²SCAN single point with electric field gradients on a coarser k-mesh as a check (6 atoms, 2,112 k-points): 58 s on 4 vCPUs (Intel Xeon).", "r²SCAN single point (6 atoms, 972 k-points): 30 s on 4 vCPUs (Intel Xeon).", "Together these used 16 vCPU-minutes."]}}